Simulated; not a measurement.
{"film": "amorphous In–Ga–Zn oxide (In:Ga:Zn = 1:1:2)", "defect": "one added H", "method": "Plane-wave PAW DFT in VASP 6.6.1, with the potentials In_d, Ga_d_GW, Zn, O and H, at 450 eV, in a periodic amorphous cell of about 72 metal atoms, made self-consistent at the one k-point (¼, ¼, ¼). Each run begins with a rough one in PBEsol, which in a charged cell gives a BRMIX warning, as it starts from neutral atoms. Every run is a single point at a structure that r²SCAN relaxed in our DFT code, in a cell that a learned potential had quenched. A defect's structure is a minimum from a search about one site. It needn't be the lowest there, nor its charge the stable one. The cell has one defect for about 100 O, and a uniform background cancels any charge. Its O are matched to the perfect film's by the least movement, which also names any vacant site, and a distance from the defect is from the nearest of that site and its H. r²SCAN and LAK are meta-GGAs, and HSE06 is a screened hybrid. A quadrupole coupling, as NMR sees it, is C_Q = eQV_zz/h, where V_zz is the largest principal value in size of the electric field gradient at the nucleus, with the atoms at rest and no spin. η is that tensor's asymmetry, from 0 to 1, and near 1 the sign of C_Q means little. Q is 2.85783 for ²H, −25.58 for ¹⁷O, 772 for ¹¹⁵In, 107 for ⁷¹Ga and 122 for ⁶⁷Zn, in mb (Pyykkö, Mol. Phys. 116, 1328, 2018), the last good to 8%. The cores are frozen, so their polarisation is left out. The atoms described are any H, any hydroxyl's O, the nearest metal to any H on metal and, where electrons are trapped, the nearby metal or pair of metals whose spheres gain most s electrons in r²SCAN. Beside an H, those must also match the metals that hold the electrons in our DFT code. If that leaves no O or no metal, the most changed one is added, which is that within 4 Å whose 1s level the defect moves most, up or down. In, Ga and Zn count as bonded to O within 2.65, 2.35 and 2.5 Å, and to H within 2.45, 2.2 and 2.25, and H to O within 1.3.", "film's_making": "The film is modelled by 8 cubic, periodic and stoichiometric cells of 162 atoms, with no surface and no hydrogen of their own. A learned potential cooled each from a melt, at 30 K/ps from 1,900 to 700 K, at no pressure. Most compositions were cooled more slowly, but those like this one then tend to crystallise. r²SCAN relaxed the cells to zero pressure, though a cube keeps a shear stress of about 1 GPa, and aged them: it put a vacancy (neutral, and +2) or a proton at each O, or a hydride beside each metal atom, relaxed, undid that and relaxed again, and kept any form that was over 0.04 eV lower with no O–O or metal–metal bond. A wider search can still find lower ones. A sputtered or ALD film isn't made so, and its structure may differ.", "known_errors": "Against PySCF's r²SCAN with all electrons in 11 small molecules, the gradients at In, Ga and Zn were on average 10 to 12% too small with the usual potentials, and 2 to 4% with semicore ones, which free the next s and p shells. With either they were about 4% too small at O, and 3% too large at H. In four cells of amorphous InGaZnO₄, semicore potentials raised In's by 10%, Ga's by 9% and Zn's by 4%. No value here is corrected for that. In five defects' cells with the usual potentials, a cutoff of 600 eV or four k-points moved an element's in r²SCAN by under 1% on average. No larger cell was tried, and no second code has repeated a film.", "lab_check": "Against seven measured couplings of Zn, Ga and O in crystalline oxides and hydroxides, r²SCAN's median miss was 20%, which misses our bar of 15%, LAK's 20% and HSE06's 18%. r²SCAN's were 20 to 26% too small at three Ga, 43% at the one Zn, and up to 17% too large at three O. With semicore potentials, which we tried afterwards, its median miss was 18%. We found none at In or H, or in a film.", "series": "Quadrupole couplings: added H atoms in amorphous In–Ga–Zn oxide (In:Ga:Zn = 1:1:2)", "cell": {"name": "cell 1, site 112", "atoms_with_no_defect": "In18 Ga18 Zn36 O90", "side_Å": 12.81, "film's_density_g/cm³": 5.67}, "charge": "−1", "hydrogen_is": "a hydroxyl", "atoms_within_4_Å_of_the_defect_or_described_below,_by_their_numbers_in_this_cell,_xyz_in_Å": "H 162: 0.00 0.00 0.00; O 112: 0.73 -0.22 0.63; O 151: -1.43 0.92 -0.85; Ga 20: 1.78 1.55 0.86; In 13: -0.12 -0.49 2.65; Ga 24: -1.83 -0.37 -2.11; O 141: 0.49 2.81 0.31; O 154: -0.56 -2.82 0.09; O 135: -1.75 0.93 2.26; In 5: 1.42 -2.57 0.70; O 124: -0.31 -1.21 -2.81; Zn 47: -0.73 2.55 -1.60; Zn 65: -2.83 1.17 0.55; O 161: 3.01 1.00 -0.37; O 88: 1.11 1.47 2.66; In 7: -0.66 2.74 2.25; O 120: 1.36 -2.07 2.69; Zn 66: 0.68 0.42 -3.67; In 8: -0.67 -3.30 -1.94; O 110: -1.73 -2.05 2.91; In 1: -3.49 -1.76 -0.75; O 100: -0.37 2.02 -3.41", "about_this_form": ["This form is a minimum in r²SCAN, but not in HSE06. Relaxing it in HSE06 in our DFT code led to another structure, with a move of 0.5 Å. All values here, HSE06's included, are at r²SCAN's structure.", "Its H is bonded as at charge +1, and metals nearby trap the two further electrons. Except in Ga-rich films with no In, such forms nearly always lie over their site's form at +1 in HSE06, even with the Fermi level at the conduction edge.", "The film doesn't go back once this defect is undone, so its changes include a lasting rearrangement."], "nuclei": [{"nucleus": "²H of atom 162", "is": "a hydroxyl's H", "neighbours_(and_how_many_O_each_metal_has)": "nearest O at 0.986 and 1.91 Å; its O has Ga at 2.07 Å (5 O), In at 2.21 Å (6 O), In at 2.46 Å (5 O)", "C_Q_MHz": {"r²SCAN": 0.236, "LAK": 0.235, "HSE06": 0.236}, "η": {"r²SCAN": 0.04, "LAK": 0.04, "HSE06": 0.04}}, {"nucleus": "¹⁷O of atom 112", "is": "a hydroxyl's O", "neighbours_(and_how_many_O_each_metal_has)": "Ga at 2.07 Å (5 O), In at 2.21 Å (6 O), In at 2.46 Å (5 O); H at 0.986 Å", "from_the_defect_Å": 0.99, "in_the_perfect_film": "Ga at 1.85 Å (4 O), In at 2.13 Å (6 O), In at 2.20 Å (5 O)", "moved_from_there_Å": 0.25, "in_the_perfect_film_in_r²SCAN": {"C_Q_MHz": 4.1, "η": 0.35}, "C_Q_MHz": {"r²SCAN": -4.94, "LAK": -5.2, "HSE06": -4.95}, "η": {"r²SCAN": 0.48, "LAK": 0.42, "HSE06": 0.49}}, {"nucleus": "¹¹⁵In of atom 1", "is": "a metal with a share of the trapped electrons", "neighbours": "O at 2.11, 2.21, 2.31 and 2.52 Å; nearest metal Ga at 2.56 Å", "from_the_defect_Å": 3.98, "in_the_perfect_film": "O at 2.04, 2.18, 2.22, 2.23, 2.23 and 2.26 Å; nearest metal Ga at 2.81 Å", "moved_from_there_Å": 0.76, "s_electrons_gained_in_r²SCAN": 0.2, "in_the_perfect_film_in_r²SCAN": {"C_Q_MHz": -158, "η": 0.4}, "C_Q_MHz": {"r²SCAN": -377, "LAK": -387, "HSE06": -398}, "η": {"r²SCAN": 0.14, "LAK": 0.12, "HSE06": 0.14}}, {"nucleus": "⁷¹Ga of atom 24", "is": "a metal with a share of the trapped electrons", "neighbours": "O at 1.85, 1.85 and 1.87 Å; nearest metal In at 2.56 Å", "from_the_defect_Å": 2.82, "in_the_perfect_film": "O at 1.80, 1.82, 1.87 and 1.88 Å; nearest metal Zn at 2.99 Å", "moved_from_there_Å": 0.29, "s_electrons_gained_in_r²SCAN": 0.06, "in_the_perfect_film_in_r²SCAN": {"C_Q_MHz": 19.8, "η": 0.76}, "C_Q_MHz": {"r²SCAN": -8.1, "LAK": -7.4, "HSE06": -8.4}, "η": {"r²SCAN": 0.37, "LAK": 0.12, "HSE06": 0.33}}], "other_atoms_within_4_Å": {"columns": "the atom (and its neighbours), its distance from the defect in Å, C_Q in MHz in the perfect film in r²SCAN, the same here in r²SCAN, LAK and HSE06, and η here in r²SCAN", "rows": ["O 151 (GaZn2) 1.91 4.63 2.91 2.61 3.01 0.59", "Ga 20 (5 O, was 4 O) 2.51 22.1 -25.6 -25.8 -26.6 0.15", "In 13 (6 O) 2.70 221 176 173 185 0.45", "O 141 (InGa2Zn) 2.87 -2.55 2.60 2.43 2.78 0.66", "O 154 (In2Zn) 2.87 5.37 5.64 5.26 5.91 0.21", "O 135 (In2Zn2, was In2Zn) 3.01 4.20 2.52 2.43 2.62 0.61", "In 5 (5 O) 3.02 102 181 178 193 0.60", "O 124 (InGaZn2) 3.07 -2.43 2.48 2.22 2.60 0.10", "Zn 47 (4 O) 3.10 18.0 34.7 35.3 35.3 0.39", "Zn 65 (4 O) 3.11 23.5 -13.5 -13.8 -14.1 0.88", "O 161 (Ga2Zn) 3.19 5.98 6.07 5.67 6.26 0.36", "O 88 (In2GaZn) 3.23 -1.92 1.04 0.96 1.04 0.65", "In 7 (5 O, was 6 O) 3.61 -106 266 263 280 0.64", "O 120 (In2Zn) 3.66 3.68 4.47 3.99 4.82 0.54", "Zn 66 (4 O) 3.76 13.9 17.3 17.6 17.9 0.42", "In 8 (5 O, was 6 O) 3.89 211 -172 -172 -183 0.46", "O 110 (InZn3) 3.96 1.59 0.81 0.66 0.83 0.16", "O 100 (InZn2) 3.98 -4.92 5.02 4.72 5.15 0.95"]}, "run_times": ["r²SCAN ground state, with core levels and field gradients, in VASP, 2 runs (162 to 163 atoms): 581 to 774 s each on 16 vCPUs (AMD EPYC).", "LAK ground state, with core levels and field gradients, in VASP (163 atoms): 624 s on 16 vCPUs (Intel Xeon).", "HSE06 ground state, with core levels and field gradients, in VASP (163 atoms): 2,707 s on 16 vCPUs (Intel Xeon)."]}